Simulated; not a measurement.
{"formula": "CaF2", "space_group": "Fm-3m", "property": "a dopant's or impurity's charge states, levels and formation energy", "of": {"defect": "interstitial Mg"}, "series": ["Guests between the atoms in CaF2 (Fm-3m)", "Mg between the atoms in different crystals"], "results": {"r²SCAN": {"method": {"name": "r²SCAN supercell at one k-point, searched from several starting structures in PBEsol, corrected for its size, and set against HSE06's band edges, with the energies of the states that are stable or nearly so from a larger supercell of 117 atoms", "program": "VASP 6.6.1 for the supercells and the alignment of the band edges, and our DFT code for the host's permittivities, gap in HSE06 and competing phases, with our own scripts for the search, the relaxations and the size correction", "known_error": "As it's run here, against 10 measured levels of interstitials (all in Si or Ge), this method was 0.08 eV off on average, or 7% of the gap (18% at worst), where guessing mid-gap is 27% off. Any that it didn't find in the gap (2) count as at its edge. That passed our mark. The tests of the method as it's run here weren't blind: the calculation, and our rules for which values count, were refined after results on those cases had been seen, though nothing was fitted to them. Formation energies were checked only for 8 interstitial 3d metals in Si, and were 0.43 eV (16%) from measured ones on average, and mostly too low.", "formation_energies": "They are VASP's, all lowered by 0.07 eV, which is our DFT code's difference from it on single points at a charge of +2, each with its own elements. That is because VASP's PAW files here are lighter. At a charge of −2 the shifted energy still lies about 0.13 eV above our DFT code's."}, "values": {"host_band_gap_in_HSE06_eV": 9.44, "stable_charges": [2, 0], "further_charges_may_be_stable": true, "transition_levels": [{"charges": "+2/0", "above_valence_band_eV": 8.07, "below_conduction_band_eV": 1.37}], "formation_energy_with_fermi_level_at_valence_band_top_eV": {"+2": -10.52, "+1": -2.29, "0": 5.62}, "formation_energy_with_fermi_level_in_mid_gap_eV": -1.07, "growth_for_these_energies": {"favours_the_defect": "most", "chemical_potentials_from_elements_at_0_K_eV": {"Mg": 0.0}, "in_equilibrium_with": ["elemental Mg"]}, "capture_of_a_carrier": {"charge_before": 0, "captures": "hole", "zero_phonon_line_eV": 7.92, "relaxation_energy_eV": 1.81, "mean_phonon_energy_meV": null, "huang_rhys_factor": null, "classical_barrier_to_nonradiative_capture_eV": null, "emission_peak_if_radiative_eV": 6.11, "emission_width_at_300_K_eV": 0.78}}, "bader_charges": {"method": "Bader's partition of r²SCAN's density in our DFT code, on VASP's structures and spins, in units of e. They are usually much smaller than formal charges.", "by_the_cell's_charge": {"+2": {"guest": 1.79, "nearest_neighbours": [{"element": "F", "count": 8, "mean_charge": -0.86, "in_the_perfect_crystal": -0.85}]}, "0": {"guest": 0.68, "nearest_neighbours": [{"element": "F", "count": 4, "mean_charge": -0.88, "in_the_perfect_crystal": -0.85}]}, "−2": {"guest": -0.58, "nearest_neighbours": [{"element": "F", "count": 3, "mean_charge": -0.91, "in_the_perfect_crystal": -0.85}]}}}, "second_code": {"method": "Our DFT code repeated the stable states in r²SCAN as single points on VASP's structures and spins, with its own PAW files and its own energies of the elements. It then searched each for a lower electronic state, with the spin free and the atoms held. The structures, the band edges, any change in a larger supercell and any hydrogen-like estimate are taken from the first calculation, so those aren't checked.", "levels_above_valence_band": {"(+2/0)": {"VASP_eV": 8.07, "dft_eV": 8.07, "difference_as_percent_of_the_gap": -0.1}}, "formation_energy_from_the_elements_in_mid_gap": {"VASP_eV": -1.0, "dft_eV": -1.07, "difference_as_percent": -7.2}, "search_by_charge": {"+2": "It found no state more than 0.05 eV lower.", "0": "It found no state more than 0.05 eV lower.", "−2": "It found no state more than 0.05 eV lower."}}}, "HSE06": {"method": {"name": "HSE06 supercell at one k-point, with the atoms relaxed from where r²SCAN left them after a search in PBEsol, and also from where the other hybrid did, and corrected for its size, with r²SCAN's changes of energy in a larger supercell of 117 atoms", "program": "Our DFT code, after the semilocal runs in VASP 6.6.1, with our own scripts for the search, the relaxations and the size correction", "known_error": "As it's run here, against 9 measured levels of interstitials (all in Si or Ge), this method was 0.13 eV off on average, or 12% of the gap (28% at worst), where guessing mid-gap is 26% off. Any that it didn't find in the gap (2) count as at its edge. That missed our pass mark, since it lacked over a fifth of the levels. It gave no value for 1 more. The tests of the method as it's run here weren't blind: the calculation, and our rules for which values count, were refined after results on those cases had been seen, though nothing was fitted to them."}, "values": {"host_band_gap_eV": 9.44, "stable_charges": [2, 0], "further_charges_may_be_stable": true, "transition_levels": [{"charges": "+2/0", "above_valence_band_eV": 8.12, "below_conduction_band_eV": 1.32}]}}, "DD-RSH-CAM": {"method": {"name": "DD-RSH-CAM supercell at one k-point, with the atoms relaxed from where r²SCAN left them after a search in PBEsol, and also from where the other hybrid did, and corrected for its size, with r²SCAN's changes of energy in a larger supercell of 117 atoms", "program": "Our DFT code, after the semilocal runs in VASP 6.6.1, with our own scripts for the search, the relaxations and the size correction", "known_error": "As it's run here, against 9 measured levels of interstitials (all in Si or Ge), this method was 0.23 eV off on average, or 20% of the gap (54% at worst), and mostly too high, where guessing mid-gap is 26% off. Any that it didn't find in the gap (2) count as at its edge. That missed our pass mark, since it lacked over a fifth of the levels. It gave no value for 1 more. The tests of the method as it's run here weren't blind: the calculation, and our rules for which values count, were refined after results on those cases had been seen, though nothing was fitted to them."}, "values": {"host_band_gap_eV": 13.34, "stable_charges": [2, 0], "further_charges_may_be_stable": true, "transition_levels": [{"charges": "+2/0", "above_valence_band_eV": 11.0, "below_conduction_band_eV": 2.34}]}}}, "formation_energy_from_the_elements_in_mid_gap": {"about": "The guest comes from its element at 0 K, and any atom that it replaces returns to its own, so no compound limits their chemical potentials. The Fermi level is in the middle of HSE06's gap, and each method has its own lowest charge there. The elements have r²SCAN's structures and magnetic orders in each method, but for weak moments and moves worth under 0.05 eV, and any change that r²SCAN found in a larger supercell is added in each. Unless it's noted otherwise, the r²SCAN and rev-vdW-DF2 values are VASP's, shifted by our DFT code's difference from it on single points in r²SCAN. The HSE06 value comes from the same code and supercells as its levels, with no dispersion forces. The rev-vdW-DF2 value comes from single points in VASP on r²SCAN's structures and spins, at each charge within 0.5 eV of the lowest in r²SCAN. HSE06's and rev-vdW-DF2's formation energies haven't been checked against measurements.", "r²SCAN": {"program": "VASP, shifted towards our DFT code", "charge": 2, "energy_eV": -1.07}, "HSE06": {"program": "our DFT code", "charge": 2, "energy_eV": -0.95, "by_charge_with_fermi_level_at_valence_band_top_eV": {"+2": -10.39, "0": 5.85}}, "rev-vdW-DF2": {"program": "VASP, shifted towards our DFT code", "charge": 2, "energy_eV": -0.87}, "agreement": {"on_the_sign": "they agree", "spread_eV": 0.2, "spread_as_percent_of_the_mean_size": 21}}, "explaining_quantities": {"about": "These are for the first supercell, and the charges that came out stable, except those whose energy is only an estimate. Each functional relaxes from the last one's structure, and stops once it's predicted to gain under 8 meV more (16 in r²SCAN, after its first step), so distances may be a few hundredths of an Å off its own minimum, or still the last one's. One k-point can split bonds that should be equal, by as much as 6% for a soft centre in a narrow gap, and so a splitting of that size doesn't show a real distortion. A guest's move off its site may be false too. Orbitals are Kohn–Sham ones at the supercell's one k-point, which misses the band edges, and count from that functional's own valence-band top with no correction for the cell's charge, so they aren't transition levels. The nearest atoms needn't all be bonded.", "host_band_edges_on_r²SCAN's_structure_with_the_mean_potentials_aligned": {"r²SCAN": {"valence_band_top_eV": 0.0, "conduction_band_bottom_eV": 8.04}, "HSE06": {"valence_band_top_eV": -1.04, "conduction_band_bottom_eV": 8.41}}, "host_static_permittivity_in_r²SCAN_principal_values": [7.2, 7.2, 7.2], "r²SCAN": {"moments_and_shares": "within VASP's atomic spheres", "by_charge": {"+2": {"nearest_atoms_Å": {"F": [2.13, 2.14, 2.14, 2.15, 2.16, 2.17, 2.17, 2.18]}, "largest_move_of_a_host_atom_Å": 0.22, "the_cell's_moment_μB": 0, "highest_filled_orbital": {"eV": -0.25, "percent_on_the_guest": 0}, "lowest_empty_orbital": {"eV": 8.31, "percent_on_the_guest": 8}}, "0": {"nearest_atoms_Å": {"F": [2.07, 2.09, 2.14, 2.53]}, "largest_move_of_a_host_atom_Å": 2.09, "the_cell's_moment_μB": 0, "highest_filled_orbital": {"eV": 6.11, "percent_on_the_guest": 25}, "lowest_empty_orbital": {"eV": 8.28, "percent_on_the_guest": 12}}, "-2": {"is_settled": false, "nearest_atoms_Å": {"F": [2.05, 2.16, 2.3], "Ca": [2.83]}, "the_cell's_moment_μB": 0, "highest_filled_orbital": {"eV": 6.23, "percent_on_the_guest": 12}, "lowest_empty_orbital": {"eV": 7.79, "percent_on_the_guest": 10}}}}, "HSE06": {"moments_and_shares": "Hirshfeld's and Voronoi's, in our DFT code", "by_charge": {"+2": {"nearest_atoms_Å": {"F": [2.13, 2.14, 2.14, 2.14, 2.16, 2.17, 2.17, 2.18]}, "largest_move_of_a_host_atom_Å": 0.22, "the_cell's_moment_μB": 0, "highest_filled_orbital": {"eV": -0.23, "percent_on_the_guest": 0}, "lowest_empty_orbital": {"eV": 9.75, "percent_on_the_guest": 4}}, "0": {"nearest_atoms_Å": {"F": [2.12, 2.14, 2.56]}, "largest_move_of_a_host_atom_Å": 2.09, "the_cell's_moment_μB": 0, "highest_filled_orbital": {"eV": 6.69, "percent_on_the_guest": 32}, "lowest_empty_orbital": {"eV": 9.61, "percent_on_the_guest": 12}}, "-2": {"is_settled": false, "nearest_atoms_Å": {"F": [2.06, 2.17, 2.31], "Ca": [2.84]}, "largest_move_of_a_host_atom_Å": 2.12, "the_cell's_moment_μB": 0, "highest_filled_orbital": {"eV": 7.16, "percent_on_the_guest": 21}, "lowest_empty_orbital": {"eV": 9.22, "percent_on_the_guest": 13}}}}, "DD-RSH-CAM": {"moments_and_shares": "Hirshfeld's and Voronoi's, in our DFT code", "by_charge": {"+2": {"nearest_atoms_Å": {"F": [2.11, 2.11, 2.14, 2.14, 2.14, 2.15]}, "largest_move_of_a_host_atom_Å": 0.25, "the_cell's_moment_μB": 0, "highest_filled_orbital": {"eV": -0.23, "percent_on_the_guest": 0}, "lowest_empty_orbital": {"eV": 13.71, "percent_on_the_guest": 2}}, "0": {"nearest_atoms_Å": {"F": [1.99, 2.02, 2.05, 2.05]}, "largest_move_of_a_host_atom_Å": 2.07, "the_cell's_moment_μB": 0, "highest_filled_orbital": {"eV": 8.44, "percent_on_the_guest": 34}, "lowest_empty_orbital": {"eV": 13.6, "percent_on_the_guest": 12}}, "-2": {"is_settled": false, "nearest_atoms_Å": {"F": [2.01, 2.33], "Ca": [2.8]}, "largest_move_of_a_host_atom_Å": 2.18, "the_cell's_moment_μB": 0, "highest_filled_orbital": {"eV": 9.12, "percent_on_the_guest": 23}, "lowest_empty_orbital": {"eV": 13.18, "percent_on_the_guest": 12}}}}}, "structure": {"host": {"relaxed_in": "r²SCAN", "relaxed_by": "our DFT code", "cell": {"a": 5.438}, "sites": [["Ca", "4a", 0, 0, 0], ["F", "8c", 0.25, 0.25, 0.25]], "starting_structure": "a measured one from the Crystallography Open Database"}, "defect_in_r²SCAN": {"supercell_vectors_Å": [[-2.719, 5.438, 8.157], [8.157, 5.438, 2.719], [-8.157, 5.438, -2.719]], "the_16_nearest_atoms_from_the_guest_by_charge_Å": {"+2": [["F", 1.22, 1.23, 1.24], ["F", -1.23, 1.24, -1.24], ["F", -1.24, -1.24, 1.23], ["F", 1.24, -1.24, -1.23], ["F", -1.24, -1.25, -1.25], ["F", 1.25, -1.25, 1.25], ["F", 1.26, 1.25, -1.25], ["F", -1.26, 1.25, 1.25], ["Ca", 0.01, 0.0, -2.93], ["Ca", 2.93, 0.0, 0.01], ["Ca", -2.93, 0.0, -0.01], ["Ca", -0.01, 0.0, 2.93], ["Ca", 0.0, 2.93, 0.0], ["Ca", 0.0, -2.93, 0.0], ["F", -1.36, 1.37, -4.07], ["F", -4.07, -1.37, 1.36]], "0": [["F", -1.17, -1.33, -1.06], ["F", 1.42, 1.14, -1.02], ["F", -1.05, 1.23, -1.34], ["F", 1.33, -1.35, -0.98], ["F", 1.39, -1.41, 1.58], ["F", 1.64, 1.3, 1.56], ["F", -1.27, -1.76, 1.51], ["Ca", 0.08, -0.15, -2.79], ["Ca", 0.16, 2.8, 0.32], ["Ca", -2.83, -0.17, 0.54], ["Ca", 2.99, -0.11, 0.35], ["Ca", 0.12, -3.04, 0.32], ["Ca", -0.11, -0.15, 3.07], ["F", -2.48, 0.01, 2.86], ["F", -3.92, 1.22, -1.04], ["F", 1.47, 1.24, -3.83]], "-2, not settled": [["F", -1.29, -0.53, 1.5], ["F", 0.45, 1.53, 1.46], ["F", -1.31, -1.7, -0.84], ["Ca", -2.83, -0.08, -0.17], ["F", 0.83, -2.06, 1.87], ["Ca", 0.46, 2.97, -0.29], ["Ca", 0.53, -0.13, 2.98], ["Ca", 0.46, -2.99, -0.15], ["Ca", 0.61, 0.12, -3.02], ["F", 2.56, 2.09, -0.25], ["F", 2.62, 0.05, 2.05], ["Ca", 3.36, 0.0, -0.2], ["F", 0.77, 2.26, -2.4], ["F", 2.82, 0.17, -2.47], ["F", -3.7, 1.38, 1.26], ["F", -0.93, 1.36, 3.92]]}}}, "notes": {"on all the methods": ["Charges from +2 to −2 were calculated, in a supercell of 60 atoms whose images lie 10.2 Å apart. There, at one mean-value k-point, away from Γ, VASP relaxed 74 defect structures with PBEsol, and then, with r²SCAN, the best at each charge that the defect held. A relaxation stops, often at its first step in the second functional, once it is predicted to gain under 4 meV more in the first or 8 meV in the second (16 after its first step), and that gain is counted. One that runs out of steps may have up to 50 meV left. The size correction (after Kumagai and Oba) uses a static permittivity of 7.2. Of the structures in PBEsol, 52 began from random places, at charges of +2, +1, 0, −1 and −2. Where PBEsol left other forms near the best there, the lowest few were relaxed in r²SCAN too. Last, five in PBEsol began from the best structure of a nearby charge. That stage, with its finds carried to nearby charges, lowered the first supercell's own state by 0.30 eV at 0, 0.69 eV at −1 and 2.19 eV at −2. Since the first supercell's size can decide between close structures, four more of them, at charges of +2, 0 and −2, were relaxed in r²SCAN in a larger one too. No clearly lower state came of that.", "Only its likeliest places and some random ones were calculated, so a lower one may have been missed.", "A guest that takes a host atom's site, and leaves that atom between the others, can count as this defect too, but the search often misses such forms. The values aren't compared with those of the two as separate defects, which may cost less.", "At a charge of 0 it has pushed one F so far that it may have taken that atom's site, and left that atom as the interstitial. The two may then cost less apart.", "Only the nearest neighbours are listed, so longer bonds may be left out.", "Every value leaves out spin–orbit coupling, which in r²SCAN hardly changes the host's gap.", "The host was relaxed with its symmetry kept. On a coarser k-mesh that both codes took, VASP's gap with the supercell's PAW files differs from our DFT code's in HSE06 by −0.006 eV (−0.1%), and in DD-RSH-CAM by −0.030 eV (−0.2%).", "DD-RSH-CAM's share of exact exchange comes from the electronic permittivity in r²SCAN, and wasn't made self-consistent. Fitted to the screening in the random-phase approximation on r²SCAN's bands, its inverse range is 1.51 Å⁻¹.", "The search can still miss a lower structure. In 91 settled defects of a random sample, twelve further random starting structures at each charge that they held lowered the least energy at some Fermi level by over 0.1 eV in 11, in r²SCAN's first supercell. The median of those falls was 0.4 eV (17% of the gap), and the largest 1.9 eV. Counting unstable charges too, 27 of 424 states fell by over 0.1 eV. This record's values include no such further random structures.", "At a charge of 0, the stage with random starts replaced the search's earlier state, for a gain of under 0.5 eV. That earlier state may not have gone on to any larger supercell or hybrid, where it could be the lower. ", "To scale any error here, 0.1 eV is 1.1% of this crystal's gap in HSE06. The tests and other runs of ours that the methods' notes cite mostly used earlier builds of the programs."], "on r²SCAN": ["Aligned by the mean electrostatic potential, HSE06's valence-band top lies 1.04 eV below r²SCAN's, and its conduction-band bottom 0.37 eV above r²SCAN's, whose gap is 8.04 eV with the supercell's settings. Unless it is said below, a deep level stays put while those edges move, so its depth changes by that edge's shift.", "With r²SCAN, VASP also relaxed the states that are stable or nearly so in a larger supercell, of 117 atoms whose images lie 12.8 Å apart, and corrected them likewise. That changed their energies by −0.10 eV at +2, −0.01 eV at +1, +0.10 eV at 0, +0.16 eV at −1 and +0.36 eV at −2. The results include those changes, while the structures and the relaxation that follows a capture are the first cell's. Any other charge takes the change of the nearest one that was repeated. Counting from the valence-band top, the first cell alone gave (+2/0) at 7.97 eV; (0/−2) at 8.52 eV. Not all of that is settled. A still larger cell might move (+2/0), (0/−2) and the formation energy by up to as much again, either way.", "The level (+2/0) takes more than one electron at once (negative U), and there the charge +1 lies 0.15 eV higher.", "At a charge of +2, it has 8 F at 2.13 to 2.18 Å. At a charge of 0, it has 4 F at 2.07 to 2.14 Å, and one F atom has moved 2.1 Å away from it. At a charge of −2, it has 3 F at 2.05 to 2.30 Å, and 4 F atoms have moved 1.6 to 2.1 Å off their sites.", "At a charge of 0 the defect can capture a hole from the valence-band top, which frees 7.92 eV. The atoms then rearrange, by 10.2 amu^½ Å in mass-weighted distance, and give 1.81 eV to phonons, so the emission peaks at 6.11 eV. Of that relaxation, 0.66 eV is the correction for the cell's size, mostly for the ions' polarisation beyond it. The motion and its forces are only those within the cell. An atom moves by 1.5 Å or more, even to the nearest copy of the final structure. Any error in HSE06's gap passes into these energies. The two charges' structures weren't found in matching places and orientations, and copies that are alike in the crystal can differ in energy in this supercell at its one k-point. So the final state was relaxed again from its copy nearest the initial structure, and ended 0.07 eV higher. The relaxation above is to the state as first found, and is unsure by at least that difference, which is 4% of it. This capture is at the level (+1/0), 7.92 eV above the valence-band top and 1.53 eV below the conduction-band bottom. That isn't among the levels above, since the state at a charge of +1 misses being stable by 0.15 eV where it comes nearest. In that state, with one unpaired electron and 37% of the atoms' spin on one Mg, it has 4 F at 2.00 Å. One pair of parabolas doesn't describe so long a move, so the phonons' energy, the Huang–Rhys factor and the barrier can't be trusted. The hole is taken from its band's edge, though by this method it first traps itself in this crystal, by 1.76 eV, which would lower the zero-phonon line by as much. In our tests of an earlier version of this method in GaN, emission peaks were 0.15 to 0.9 eV too low, or 4 to 26% of its gap.", "At a charge of −2 the defect has more electrons than its kind usually holds. The extra electrons may be trapped on the host's atoms beside it, and no run shows whether they would be lower if trapped far away. The search stops at a charge of −2, though the defect may have room for more electrons. So a level may be missing, and the formation energy too high where the Fermi level is high.", "A charge more negative than 0 would be unusual for this defect, and isn't counted. Whether a charge more negative than 0 is stable isn't known, since that turns on an energy that this method can't give.", "These numbers aren't settled, and are only for information. With the Fermi level at the valence-band top, the formation energy came out at 14.40 eV at a charge of −1 and 22.92 eV at −2. Counted from the valence-band top, the runs put the level (0/−2) at 8.65 eV.", "With the Fermi level less than 5.26 eV above the valence-band top its energy is below zero, so it would form until it had pushed the Fermi level back.", "HSE06 often makes so wide a gap too narrow, by a few tenths of an eV or, in the widest, by over 2 eV, so levels may lie further from one edge or both than is given, and one just inside the true gap may be missed. The edges' error also passes into the formation energies of charged states, and of those with a shallow or localised carrier.", "The chemical potentials rest on energies at 0 K in r²SCAN, by our DFT code, of the elements, the host and any competing phases, each relaxed within its symmetry and searched for lower magnetic states in small cells. Those phases were picked from lists of known and predicted crystals by earlier calculations and learned potentials' estimates, so one may have been missed. Unmeasured cells that seem to be only the host with a little of the guest weren't counted."], "on HSE06": ["Our DFT code then relaxed the perfect cell and seven of the defect's structures in HSE06, on the same lattice. The perfect cell's atoms hardly moved. The valence-band top is the perfect cell's highest level, moved by HSE06's step from its k-point to the true top, and the gap of 9.4 eV is HSE06's by our DFT code.", "The study in r²SCAN has these doubts. A charge more negative than 0 would be unusual for this defect, and isn't counted. Whether a charge more negative than 0 is stable isn't known, since that turns on an energy that this method can't give. The hybrid started only from its structures and what those became in the other hybrid, so a level beside a charge of −2 isn't settled here either.", "At each structure's end our DFT code searched for a lower electronic state, with the net spin free. The atoms were held in that search, so it can miss a state that is lower only once they have moved. For the states that count it found none more than 0.03 eV lower.", "At a charge of −1 the defect was also relaxed from the structure and spin that it has in DD-RSH-CAM, which gave no clearly lower state that it holds tightly. At a charge of 0 the defect was also relaxed from the structure and spin that it has in DD-RSH-CAM, which gave no clearly lower state that it holds tightly.", "With r²SCAN, VASP also relaxed the states that are stable or nearly so in a larger supercell, of 117 atoms whose images lie 12.8 Å apart, and corrected them likewise. That changed their energies by −0.10 eV at +2, −0.01 eV at +1, +0.10 eV at 0, +0.16 eV at −1 and +0.36 eV at −2. HSE06 wasn't run in that cell, and its energies at those charges are given the same changes. A still larger cell might move a level by up to as much again, either way. Any other charge takes the change of the nearest one that was repeated.", "As the Fermi level rises through the gap, the defect's charge seems to go from +2 to 0, then −2. (+2/0) lies 8.12 eV above the valence-band top and 1.32 eV below the conduction-band bottom. It takes more than one electron at once (negative U), and there the charge +1 lies 0.17 eV higher. (0/−2) isn't settled, and came out 8.73 eV above the valence-band top and 0.71 eV below the conduction-band bottom. It takes more than one electron at once (negative U), and there the charge −1 lies 0.11 eV higher.", "Counting from the valence-band top, the study from r²SCAN's energies, in the same gap, has (+2/0) at 8.07 eV; (0/−2) at 8.65 eV. Not all of that study's levels are settled.", "At a charge of +2, it has 8 F at 2.13 to 2.18 Å. At a charge of −2, it has 3 F at 2.06 to 2.31 Å, and 4 F atoms have moved 1.6 to 2.1 Å off their sites.", "The defect's own relaxation in HSE06 gained 0.00 eV at +2, 0.01 eV at +1, 0.03 eV at 0, 0.03 eV at −1 and 0.03 eV at −2.", "The following capture's numbers are only for information, and aren't settled, since one of its two states isn't counted as stable. At a charge of 0 the defect can capture a hole from the valence-band top, which frees 7.95 eV. The atoms then rearrange, by 10.3 amu^½ Å in mass-weighted distance, and give 2.10 eV to phonons, so the emission peaks at 5.86 eV. Of that relaxation, 0.71 eV is the correction for the cell's size, mostly for the ions' polarisation beyond it. The motion and its forces are only those within the cell. An atom moves by 1.5 Å or more, even to the nearest copy of the final structure. By the forces that set off that motion, the phonons' mean energy is 38 meV, and so the Huang–Rhys factor is 56. That makes the band 0.66 eV wide at half its height in the cold, and 0.84 eV at 300 K. The two states' parabolas cross 4.1 eV up, which is the classical barrier to capture without light. Any error in HSE06's gap passes into these energies. The two charges' structures weren't found in matching places and orientations, and copies that are alike in the crystal can differ in energy in this supercell at its one k-point. So the final state was relaxed again from its copy nearest the initial structure, and ended 0.07 eV higher. The relaxation above is to the state as first found, and is unsure by at least that difference, which is 3% of it. This capture is at the level (+1/0), 7.95 eV above the valence-band top and 1.49 eV below the conduction-band bottom. That isn't among the levels above, since the state at a charge of +1 misses being stable by 0.17 eV where it comes nearest. In that state, with one unpaired electron and 34% of the atoms' spin on one Mg, it has 4 F at 2.00 Å.", "At a charge of −2 the defect has more electrons than its kind usually holds. The extra electrons may be trapped on the host's atoms beside it, and no run shows whether they would be lower if trapped far away. The search stops at a charge of −2, though the defect may have room for more electrons. So a level may be missing where the Fermi level is high.", "HSE06 often makes so wide a gap too narrow, by a few tenths of an eV or, in the widest, by over 2 eV, so levels may lie further from one edge or both than is given, and one just inside the true gap may be missed."], "on DD-RSH-CAM": ["Our DFT code then relaxed the perfect cell and seven of the defect's structures in DD-RSH-CAM, on the same lattice. The perfect cell's atoms hardly moved. The valence-band top is the perfect cell's highest level, moved by DD-RSH-CAM's step from its k-point to the true top, and the gap of 13.3 eV is DD-RSH-CAM's by our DFT code. DD-RSH-CAM's share of exact exchange falls from 100% at short range to 46% at long range, which is the inverse of the crystal's electronic permittivity, and is half way between at 0.3 Å.", "The study in r²SCAN has these doubts. A charge more negative than 0 would be unusual for this defect, and isn't counted. Whether a charge more negative than 0 is stable isn't known, since that turns on an energy that this method can't give. The hybrid started only from its structures and what those became in the other hybrid, so a level beside a charge of −2 isn't settled here either.", "At each structure's end our DFT code searched for a lower electronic state, with the net spin free. The atoms were held in that search, so it can miss a state that is lower only once they have moved. For the states that count it found none more than 0.03 eV lower.", "At a charge of −1 the defect was also relaxed from the structure and spin that it has in HSE06, which gave no clearly lower state that it holds tightly. At a charge of 0 the defect was also relaxed from the structure and spin that it has in HSE06, which gave no clearly lower state that it holds tightly.", "With r²SCAN, VASP also relaxed the states that are stable or nearly so in a larger supercell, of 117 atoms whose images lie 12.8 Å apart, and corrected them likewise. That changed their energies by −0.10 eV at +2, −0.01 eV at +1, +0.10 eV at 0, +0.16 eV at −1 and +0.36 eV at −2. DD-RSH-CAM wasn't run in that cell, and its energies at those charges are given the same changes. A still larger cell might move a level by up to as much again, either way. Any other charge takes the change of the nearest one that was repeated.", "As the Fermi level rises through the gap, the defect's charge seems to go from +2 to 0, then −2. (+2/0) lies 11.00 eV above the valence-band top and 2.34 eV below the conduction-band bottom. It takes more than one electron at once (negative U), and there the charge +1 lies 0.33 eV higher. (0/−2) isn't settled, and came out 11.57 eV above the valence-band top and 1.77 eV below the conduction-band bottom. It takes more than one electron at once, but there the charge −1 lies 0.06 eV higher, so near that a negative U isn't shown.", "Counting from the valence-band top, the study from r²SCAN's energies, in HSE06's gap of 9.4 eV, has (+2/0) at 8.07 eV; (0/−2) at 8.65 eV. That puts (+2/0) 1.37 eV and (0/−2) 0.79 eV below HSE06's conduction-band bottom. Not all of that study's levels are settled.", "At a charge of +2, it has 8 F at 2.10 to 2.15 Å. At a charge of 0, it has 4 F at 1.99 to 2.05 Å, and one F atom has moved 2.1 Å away from it. At a charge of −2, it has 3 F at 2.01 to 2.33 Å, and 3 F atoms have moved 1.7 to 2.2 Å off their sites.", "The defect's own relaxation in DD-RSH-CAM gained 0.04 eV at +2, 0.05 eV at +1, 0.12 eV at 0, 0.16 eV at −1 and 0.11 eV at −2.", "The following capture's numbers are only for information, and aren't settled, since one of its two states isn't counted as stable. At a charge of 0 the defect can capture a hole from the valence-band top, which frees 10.67 eV. Of that relaxation, 0.65 eV is the correction for the cell's size, mostly for the ions' polarisation beyond it. The motion and its forces are only those within the cell. An atom moves by 1.5 Å or more, even to the nearest copy of the final structure. By the forces that set off that motion, the phonons' mean energy is 38 meV, and so the Huang–Rhys factor is 54. That makes the band 0.67 eV wide at half its height in the cold, and 0.84 eV at 300 K. The two states' parabolas cross 8.9 eV up, which is the classical barrier to capture without light. Any error in DD-RSH-CAM's gap passes into these energies. The two charges' structures weren't found in matching places and orientations, and copies that are alike in the crystal can differ in energy in this supercell at its one k-point. So the final state was relaxed again from its copy nearest the initial structure, and ended 0.08 eV higher. The relaxation above is to the state as first found, and is unsure by at least that difference, which is 4% of it. This capture is at the level (+1/0), 10.67 eV above the valence-band top and 2.67 eV below the conduction-band bottom. That isn't among the levels above, since the state at a charge of +1 misses being stable by 0.33 eV where it comes nearest. In that state, with one unpaired electron and 36% of the atoms' spin on one Mg, it has 4 F at 1.96 Å.", "At a charge of −2 the defect has more electrons than its kind usually holds. The extra electrons may be trapped on the host's atoms beside it, and no run shows whether they would be lower if trapped far away. The search stops at a charge of −2, though the defect may have room for more electrons. So a level may be missing where the Fermi level is high.", "In our tests on seven alkali halides, DD-RSH-CAM's gap was within 0.45 eV of the measured one in five, and 0.8 and 1.3 eV too wide in the two fluorides. So this gap may be too wide, and levels may lie nearer one edge or both than is given."]}, "run_times": ["HSE06 single point, with a search for lower states, in our DFT code, 2 runs (60 to 61 atoms): 194 to 603 s each on 8 vCPUs (AMD EPYC, Intel Xeon).", "HSE06 relaxation, with a search for lower states, in our DFT code, 9 runs (60 to 61 atoms): 82 to 1,348 s each on 8 vCPUs (AMD EPYC, Intel Xeon).", "HSE06 band edges of the host in our DFT code (3 atoms): 7 s on 16 vCPUs (AMD EPYC).", "DD-RSH-CAM single point, with a search for lower states, in our DFT code, 2 runs (60 to 61 atoms): 270 to 424 s each on 8 vCPUs (AMD EPYC, Intel Xeon).", "DD-RSH-CAM relaxation, with a search for lower states, in our DFT code, 9 runs (60 to 61 atoms): 139 to 4,207 s each on 8 vCPUs (AMD EPYC, Intel Xeon).", "DD-RSH-CAM band edges of the host in our DFT code (3 atoms): 8 s on 16 vCPUs (AMD EPYC).", "HSE06 single point of a reference in our DFT code (2 atoms): 24 s on 8 vCPUs (AMD EPYC).", "r²SCAN single point, with a search for lower states, in our DFT code, 4 runs (60 to 61 atoms): 30 to 101 s each on 8 vCPUs (AMD EPYC, Intel Xeon).", "r²SCAN single point of a reference in our DFT code (2 atoms): 4 s on 8 vCPUs (AMD EPYC).", "G₀W₀ of the host in our DFT code (3 atoms): 6 s on 16 vCPUs (AMD EPYC).", "G₀W₀ of a doped supercell in our DFT code, 2 runs (61 atoms): 180 to 190 s each on 16 vCPUs (Intel Xeon)."]}